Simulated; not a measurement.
{"formula": "SnTe", "space_group": "Fm-3m", "property": "the gap and the moments in a hybrid functional", "method": {"name": "a hybrid functional, starting from the crystal as relaxed in r²SCAN", "program": "dft", "settings": {"hybrid": "r2SCAN0"}, "run_in": "r²SCAN0", "as_run": ["The DFT code calculated the crystal as relaxed in r²SCAN, with no atom moved, in r²SCAN0, which has 25% exact exchange at every range, with the rest of exchange and correlation from r²SCAN."], "in_general": "Bands and any moments are made self-consistent in the hybrid from the ground state's magnetic order, with atoms held and without spin–orbit coupling. The less a crystal screens, the more exact exchange it needs. In our tests against 125 nonmagnetic solids' measured gaps, HSE06 was mostly nearer where PBE0 gave under 5 eV, which averaged 0.5 too wide. PBE0 was nearer above. Beyond 6.5 eV both fell short. The DFT code gives the levels and the moments, and our own scripts find the band edges among them.", "caveats": ["Spin–orbit coupling, which is left out, may narrow this gap. In our tests on 257 tellurides, pooled over methods from PBE and r²SCAN to hybrids and G₀W₀, it took 0.2 eV off the gap in the median, and up to 0.6."]}, "notes": ["The DFT code calculated the crystal as relaxed in r²SCAN, with no atom moved, in r²SCAN0, which has 25% exact exchange at every range, with the rest of exchange and correlation from r²SCAN."], "values": {"band_gap_by_r²SCAN0_in_eV": 0.84}, "structure": {"cell": {"a": 6.37}, "sites": [["Sn", "4a", 0, 0, 0], ["Te", "4b", 0.5, 0.5, 0.5]], "relaxed_in": "r²SCAN", "starting_structure": "a measured one from the Crystallography Open Database"}, "notes_on_the_results": {"notes": ["Band gap (r²SCAN0): 0.84 eV, direct, at L. Spin–orbit coupling, which is left out, may narrow this gap. In our tests on 257 tellurides, pooled over methods from PBE and r²SCAN to hybrids and G₀W₀, it took 0.2 eV off the gap in the median, and up to 0.6. r²SCAN's own gap is 0.13 eV, and direct."]}, "run_times": {"this_calculation": ["r²SCAN0 single point (2 atoms, 6×6×6 k-mesh): 4 s on 16 vCPUs (Intel Xeon).", "r²SCAN0 single point with band energies, 2 runs (2 atoms, 6×6×6 k-mesh): 9 s (bands at 2 k-points) and 10 s (bands at 3 k-points) on 16 vCPUs (Intel Xeon).", "Together these used 6.1 vCPU-minutes."]}}